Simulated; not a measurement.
{"formula": "KLiCoO3", "space_group": "Cmcm", "property": "band gap", "method": {"name": "HSE06, without phonons or spin–orbit coupling", "program": "dft", "known_error": "In our tests on 44 magnetic insulators of 3d metals, HSE06 missed the measured gap, mostly an edge of absorption, by 0.7 eV on average, and was usually too wide."}, "notes": ["Coordinates of k are in the reciprocal axes of the conventional cell.", "The remaining notes are on the crystal's structure and ground state.", "r²SCAN+U can choose the wrong magnetic order, or give one to a crystal that really has none."], "values": {"band_gap_eV": 1.93, "gap_type": "direct", "valence_top_at": "zone-boundary point k = (0.5, 0.5, 0.5)", "conduction_bottom_at": "zone-boundary point k = (0.5, 0.5, 0.5)", "least_direct_gap_eV": 1.93, "sizes_of_the_largest_moments_within_atomic_spheres_μB": {"Co": 2.1, "O": 0.5}}, "structure": {"cell": {"a": 5.369, "b": 9.958, "c": 5.286}, "sites": [["K", "4c", 0, 0.2344, 0.25], ["Li", "4c", 0, 0.9254, 0.25], ["Co", "4c", 0, 0.5525, 0.25], ["O", "4c", 0, 0.7294, 0.25], ["O", "8e", 0.2715, 0, 0]], "relaxed_in": "r²SCAN+U (U = 2.3 eV on Co)", "starting_structure": "a calculated one from the Alexandria database"}, "ground_state": {"method": "r²SCAN+U", "program": "dft", "energy_above_hull_meV_per_atom": 66, "band_gap_eV": 0.64, "magnetic_order": "antiferromagnetic"}, "run_times": {"this_property": ["HSE06 single point with band energies (12 atoms, 60 k-points, bands at 4 k-points, spin-polarised): 54 s on 16 vCPUs (Intel Xeon)."]}}